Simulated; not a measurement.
{"title": "Selective deposition: binding and first reactions of RuCpEt(CO)₂ [dicarbonyl(cyclopentadienyl)(ethyl)ruthenium] on bare W(110)", "notation": "A star marks what is bound to the surface. Cp is cyclopentadienyl, Et is ethyl and CO is carbonyl.", "series": [{"series": "Selective deposition: RuCpEt(CO)₂ [dicarbonyl(cyclopentadienyl)(ethyl)ruthenium] on each surface", "what_changes": "the surface"}, {"series": "Selective deposition: each precursor on bare W(110)", "what_changes": "the precursor"}], "method": {"slab": "The slab was cut from the bulk crystal, with 4 atomic layers. The lowest 2 are held at the bulk's places. For this record DFT relaxed all but the 32 held atoms of the slab's 64 (W₆₄), in a periodic cell of 10.95 by 10.95 Å at 109° (1.13 nm²) that is 27.5 Å high.", "dft": "Plane-wave PAW DFT, with a cutoff of 540 eV (around which the plane waves fade out), a 3×3 mesh of k-points centred on Γ, Gaussian smearing of 0.2 eV and a dipole correction. Each gas is one molecule in a box, at the same cutoff. Structures were converged on r²SCAN+rVV10's own forces, to 0.03 eV/Å unless a doubt says otherwise, by our optimiser, in which a learned potential only chooses the next point. Each energy is then a single point with a search for lower electronic states, magnetic ones included. The values in optB88-vdW, rev-vdW-DF2 and RPBE are such single points on r²SCAN+rVV10's structures, and not those methods' own minima or saddles. RPBE has no dispersion term, so can put a state that dispersion binds, as it does a large adsorbed molecule, far too high.", "search_for_poses": "Poses of the whole molecule were proposed by the learned potential PET-MAD-S 1.6.0 and another learned potential, from 240 starts and by brief heating. DFT relaxed 6 of the lowest. The bound state is the lowest that stayed whole, of those and of the reactions' own starts, and a lower one may exist.", "search_for_reactions": "The sorts of reaction were chosen by rule, from the molecule's groups and the face's sites. Each was searched with the potential PET-MAD (PET-MAD-S 1.6, learned from r²SCAN without spin), with D3(BJ) added, from many docked starts at a few sites of each kind and from the lowest poses, by climbing from half-made bonds and by driving them. DFT followed the likeliest paths of the likeliest sorts, going by their tops and by how firmly their products are held. A product is its own path's, where one was joined, and a lower one may lie at another site. A saddle has a negative curvature in DFT, and was followed down on both sides unless its outcome says otherwise. No barrier was searched for between the gas, the bound state and a path's own start. A lower path, or another reaction altogether, may exist.", "warnings": "The optimiser's points go through the program's interface for dynamics, which can warn of a trajectory's energy whenever the search jumps to an unrelated structure. A real change of electronic state at a given structure shows against its single point, and is then listed as a doubt.", "states": "All of these are r²SCAN+rVV10's, unless a key names another method. An atom's number is its place in the cell, and a bonded neighbour is any atom within about 1.3 times the sum of the covalent radii, which at a saddle can be a mere contact. Energies count from the surface before the step, with any arriving gas far away. An imaginary wavenumber is from DFT's curvature along a direction that the optimiser's model gave, so its size is a lower limit. Where a molecule has no bound empty level, its LUMO is a state of its box. A d band's centre is taken from 10 eV below the Fermi level to 5 eV above. The dipole is the whole cell's, and is positive where its positive end is on top. Lists of vibrations hold the other atoms still, and so can give a smaller imaginary one. Positions are those of the molecule and the atoms that hold it, with the vacuum along +z."}, "known_errors": ["This method's transition states missed our check against measurements: r²SCAN+rVV10 put 18 of 19, mostly of small molecules on silicon and metals, lower against the gas than experiments do, and was off by 0.38 eV on average (76% of their mean size, or 3.7 decades in a rate at 250 °C), and rev-vdW-DF2 by 0.30 eV (59%). A second check judged r²SCAN+rVV10's mean errors by pass marks that we fixed beforehand. Its measurements are mostly of small molecules, and its desorptions mostly of weakly bound ones, near 200 K. The 55 free-energy barriers to desorption from metals were 22% off, mostly too high, which passes, but is no better than guessing one value for all (rev-vdW-DF2 was 30% off, mostly too low, and misses). Without Au and Ag r²SCAN+rVV10's error is 32%, which would miss. The 31 on bare oxides and graphite were 18% off, which passes (rev-vdW-DF2 was 29% off, and misses). The 20 prefactors of desorption were 1.5 decades off, mostly too high, which only just passes, but is no better than guessing one value for all. The 16 free-energy barriers to a first reaction on metals were 26% off, mostly too low, which misses (rev-vdW-DF2 was 26% off, mostly too low, and misses). The 14 free-energy barriers to a layer's decomposition on metals were 51% off, mostly too high, which misses, and is no better than guessing one value for all (rev-vdW-DF2 was 50% off, and misses). The worst was four times too high, in a perfect layer that left its fragments no free site, and 3 more layers gave no value. The 10 chances that a precursor reacts at a collision were 4.2 decades off, too high in 8, which misses, and is no better than guessing one value for all (rev-vdW-DF2 was 4.0 decades off, too high in 8, and misses). About half of those references are our estimates from the dose that saturates a face, whereas the calculation is for its best site. The 12 chances that H₂ or CH₄ reacts at a collision with a metal were 1.6 decades off, too high in 12, which passes (rev-vdW-DF2 was 1.0 decades off, too high in 10, and passes). The 43 full layers' densities were 27% off, which misses. On metals the outcome was right for 42 of 43 molecules that react on heating, and 18 of 27 that leave whole, which misses. Another 5 of its slowest cases hadn't ended. No rate was checked for a precursor of Mo, Ru or Hf, on a native oxide, or for any precursor on a layer.", "In r²SCAN+rVV10, 39 bound states moved by 0.02 eV on average (1% of the binding), and by 0.2 eV at most. The tops of 34 fastest reactions moved by 0.11 eV (11% of the barrier): four were lower by 0.1 to 0.5 eV, and three were higher, the worst by 0.8 and 1.2 eV. Once a slower reaction's top fell by 0.5 eV, which made it the fastest. Both searches share their potentials and their rules for sites, so they can miss the same path.", "Outside the rates, energies are electronic ones, extrapolated to no smearing, with no zero-point, thermal or entropy terms and no spin–orbit coupling. They hold for this slab and coverage, and the slab's size wasn't varied for this case.", "The face is one ideal slab, without steps, defects or impurities other than any that its description names, and it carries one such molecule in each cell.", "These are calculated steps on ideal slabs, and no forecast of whether or where a film grows, even where the methods agree. A rule that we built on such steps called 22 of 50 published cases of selective deposition rightly (44%), where always saying “no selectivity” gets 25."], "binding": {"value": {"quantity": "adsorption energy, which is negative where it binds. With its sign turned it's the barrier to desorption, if none lies in the way of adsorption", "eV": {"r²SCAN+rVV10": -4.51, "optB88-vdW": -3.64, "rev-vdW-DF2": -3.9, "RPBE": -1.34}, "agreement": "The slab's 3 methods with dispersion agree on the sign, and span 0.87 eV, or 19% of r²SCAN+rVV10's value. RPBE, without dispersion, has the same sign as r²SCAN+rVV10."}, "relaxed_poses_above_the_lowest_in_r²SCAN+rVV10_eV": "0.00, 0.00, 0.00, 0.17, 0.24, 0.31. These are the relaxations' own energies, before any search for a lower magnetic state.", "held_by": "7 bonds between its C and the face's W, 3 bonds between its Ru and the face's W, 3 bonds between its O and the face's W and 1 bond between its H and the face's W", "shortest_distances_Å": {"its C to the face's W": 2.05, "its Ru to the face's W": 2.76, "its O to the face's W": 2.15}, "its_most_stretched_bond": "C–O, by 18%", "states": {"the surface alone": {"bonded_neighbours_Å": {"W53": "10 W at 2.68 to 3.16", "W54": "10 W at 2.68 to 3.16"}, "bader_charges_e": {"W53": -0.06, "W54": -0.06}, "work_function_eV": 4.99, "d_band_centres_from_the_fermi_level_eV": {"W53": -0.2, "W54": -0.2}, "dipole_e_Å": 0.06}, "the free molecule": {"bonded_neighbours_Å": {"Ru65": "8 C at 1.85 to 2.30", "C83": "O84 1.15, Ru65 1.85", "C85": "O86 1.15, Ru65 1.85"}, "bader_charges_e": {"Ru65": 0.85, "C83": 0.98, "C85": 0.98}, "homo_lumo_gap_eV": {"r²SCAN+rVV10": 4.11}}, "the bound molecule": {"bonded_neighbours_Å": {"W53": "C85 2.05, 10 W at 2.64 to 3.30, Ru65 2.82", "W54": "C83 2.06, 10 W at 2.73 to 3.22, Ru65 3.01", "Ru65": "8 C at 2.06 to 2.30, W49 2.76, W53 2.82, W54 3.01", "C83": "O84 1.28, W54 2.06, W50 2.22, Ru65 2.13", "C85": "O86 1.36, W53 2.05, W52 2.24, W49 2.39, W56 2.64, Ru65 2.06"}, "bader_charges_e": {"W53": 0.29, "W54": 0.35, "Ru65": 0.59, "C83": 0.06, "C85": -0.24, "sum over the atoms from the gas": -2.31}, "work_function_eV": 3.85, "dipole_e_Å": 0.76}}, "vibrations": {"method": "r²SCAN+rVV10, harmonic, with imaginary wavenumbers written as negative", "moving_atoms": "C9H10O2Ru", "zero_point_energy_less_the_reactants_eV": -0.09, "wavenumbers_per_cm": [3242, 3234, 3223, 3208, 3196, 3102, 3058, 3054, 2987, 2006, 1585, 1471, 1469, 1449, 1440, 1396, 1377, 1367, 1322, 1278, 1264, 1141, 1129, 1085, 1076, 1068, 1042, 1024, 1020, 1017, 972, 932, 914, 854, 846, 841, 834, 821, 654, 643, 609, 592, 588, 503, 453, 417, 376, 361, 356, 345, 329, 323, 317, 295, 290, 266, 213, 200, 172, 161, 143, 136, 100, 74, 62, 52]}, "positions_Å": "W49 3.67 5.11 12.91; W50 2.65 7.79 12.71; W52 4.51 2.57 12.67; W53 6.49 5.21 12.59; W54 5.46 7.74 12.75; W56 7.30 2.55 12.75; Ru65 5.26 5.82 15.06; C66 5.79 7.24 16.78; C67 6.99 6.92 16.08; C68 7.19 5.52 16.17; C69 6.10 4.97 16.93; C70 5.25 6.05 17.31; H71 5.35 8.23 16.86; H72 7.64 7.63 15.58; H73 8.00 4.96 15.74; H74 5.97 3.92 17.17; H75 4.34 5.97 17.87; C76 3.10 3.78 16.08; C77 3.27 5.09 15.34; H78 2.06 3.44 16.03; H79 3.34 3.91 17.14; H80 3.73 2.98 15.70; H81 2.75 5.92 15.84; H82 2.51 5.01 14.43; C83 4.15 7.47 14.31; O84 3.05 7.88 14.82; C85 5.53 4.07 13.99; O86 5.81 2.80 14.40"}, "reactions": [{"sort": "scission of one of its C–H bonds", "equation": "RuCpEt(CO)₂ → C₉H₉O₂Ru* + H*, by C–H scission", "reacting_bonds": {"where_the_path's_search_began": "at a C bonded to one C, two H and one Ru, over one W atom", "bonds_to_break": ["C77–H81"], "pairs_that_the_search_drew_together": ["H81–W51", "C77–W51"]}, "outcome": "One saddle was found on the path. The product has a lower form, which a learned potential found and DFT relaxed, and the way to it wasn't calculated. The reaction energy is that form's.", "values": [{"quantity": "barrier, from the bound molecule to the highest saddle", "eV": {"r²SCAN+rVV10": 0.17, "optB88-vdW": 0.21, "rev-vdW-DF2": 0.17, "RPBE": 0.2}, "agreement": "The slab's 3 methods with dispersion span 0.04 eV, or 24% of r²SCAN+rVV10's value."}, {"quantity": "energy of the highest saddle, from the reactants apart", "eV": {"r²SCAN+rVV10": -4.34, "optB88-vdW": -3.43, "rev-vdW-DF2": -3.73, "RPBE": -1.14}, "agreement": "The slab's 3 methods with dispersion agree on the sign, and span 0.91 eV, or 21% of r²SCAN+rVV10's value. RPBE, without dispersion, has the same sign as r²SCAN+rVV10."}, {"quantity": "reaction energy with all the products on the surface, from the reactants apart", "eV": {"r²SCAN+rVV10": -5.25, "optB88-vdW": -4.3, "rev-vdW-DF2": -4.57, "RPBE": -1.95}, "agreement": "The slab's 3 methods with dispersion agree on the sign, and span 0.95 eV, or 18% of r²SCAN+rVV10's value. RPBE, without dispersion, has the same sign as r²SCAN+rVV10."}], "states": [{"state": "the path's start", "is": "a minimum", "energy_eV": -4.51, "lengths_Å": {"C77–H81": 1.19, "H81–W51": 1.92, "C77–W51": 2.46}, "bonded_neighbours_Å": {"W51": "H81 1.92, C83 2.38, C77 2.46, 10 W at 2.68 to 3.31, Ru65 2.76", "C77": "H82 1.09, H81 1.19, C76 1.52, Ru65 2.13, W51 2.46", "H81": "C77 1.19, W51 1.92"}, "bader_charges_e": {"W51": 0.53, "C77": -0.26, "H81": -0.11, "sum over the atoms from the gas": -2.32}, "work_function_eV": 3.85, "dipole_e_Å": 0.76, "other_bonds_since_the_reactants": "W51–Ru65, W51–C83, W52–Ru65, W52–C83, W55–C85, W55–O86, W56–Ru65, W56–C85 and 4 more formed"}, {"state": "the saddle", "is": "a saddle", "energy_eV": -4.34, "lengths_Å": {"C77–H81": 1.52, "H81–W51": 1.81, "C77–W51": 2.27}, "imaginary_wavenumber_per_cm": 827, "bonded_neighbours_Å": {"W51": "H81 1.81, C77 2.27, C83 2.44, 10 W at 2.69 to 3.31, Ru65 2.74", "C77": "H82 1.09, C76 1.52, Ru65 2.13, W51 2.27", "H81": "W51 1.81, W50 2.09"}, "bader_charges_e": {"W51": 0.64, "C77": -0.38, "H81": -0.22, "sum over the atoms from the gas": -2.51}, "work_function_eV": 3.89, "dipole_e_Å": 0.73, "other_bonds_since_the_reactants": "W50–H81, W51–Ru65, W51–C83, W52–Ru65, W52–C83, W55–C85, W55–O86, W56–Ru65 and 5 more formed"}, {"state": "the path's end", "is": "a minimum", "energy_eV": -4.68, "lengths_Å": {"C77–H81": 2.19, "H81–W51": 1.98, "C77–W51": 2.15}, "bonded_neighbours_Å": {"W51": "H81 1.98, C77 2.15, C83 2.41, 10 W at 2.71 to 3.38, Ru65 2.72", "C77": "H82 1.09, C76 1.51, Ru65 2.14, W51 2.15", "H81": "W50 1.88, W62 1.91, W51 1.98"}, "bader_charges_e": {"W51": 0.79, "C77": -0.44, "H81": -0.45, "sum over the atoms from the gas": -2.84}, "work_function_eV": 4.0, "dipole_e_Å": 0.66, "other_bonds_since_the_reactants": "W50–H81, W51–Ru65, W51–C83, W52–Ru65, W52–C83, W55–C85, W55–O86, W56–Ru65 and 6 more formed"}, {"state": "the settled product", "bonded_neighbours_Å": {"W51": "C77 2.16, C83 2.39, 10 W at 2.68 to 3.24, Ru65 2.68", "C77": "H82 1.09, C76 1.52, W51 2.16, Ru65 2.25", "H81": "W61 1.92, W57 2.04, W62 2.04"}, "bader_charges_e": {"W51": 0.64, "C77": -0.53, "H81": -0.51}, "work_function_eV": 3.92, "dipole_e_Å": 0.72}], "vibrations_at_its_top": {"method": "r²SCAN+rVV10, harmonic, with imaginary wavenumbers written as negative", "moving_atoms": "C9H10O2RuW", "zero_point_energy_less_the_reactants_eV": -0.2, "wavenumbers_per_cm": [3242, 3234, 3225, 3213, 3203, 3098, 3052, 3037, 2967, 1691, 1471, 1465, 1450, 1439, 1392, 1377, 1366, 1339, 1278, 1272, 1128, 1106, 1077, 1069, 1059, 1045, 1021, 1016, 1014, 983, 932, 915, 855, 846, 841, 835, 823, 752, 635, 605, 591, 589, 529, 439, 420, 399, 373, 363, 356, 341, 329, 321, 309, 297, 266, 243, 225, 203, 172, 169, 147, 134, 123, 105, 94, 74, 62, 53, -832]}, "positions_Å": {"the saddle": "W50 6.39 -2.60 12.62; W51 5.42 -0.02 12.93; W52 4.57 2.69 12.59; W55 8.29 -0.07 12.71; W56 7.29 2.56 12.75; W63 2.75 -0.04 12.67; W64 1.79 2.57 12.75; Ru65 5.56 1.72 15.05; C66 4.50 2.12 16.95; C67 4.65 3.36 16.25; C68 6.04 3.65 16.16; C69 6.75 2.59 16.80; C70 5.80 1.66 17.30; H71 3.56 1.64 17.18; H72 3.85 3.97 15.85; H73 6.49 4.51 15.68; H74 7.82 2.50 16.87; H75 6.04 0.75 17.82; C76 4.38 -1.02 15.97; C77 5.51 -0.41 15.16; H78 4.35 -2.11 15.84; H79 3.40 -0.63 15.69; H80 4.53 -0.83 17.04; H81 5.40 -1.44 14.05; H82 6.48 -0.75 15.53; C83 3.79 1.45 14.00; O84 2.51 1.26 14.42; C85 7.52 1.26 14.32; O86 8.26 0.36 14.83", "the settled product": "W51 5.43 -0.04 12.84; W52 4.59 2.68 12.61; W55 8.32 -0.06 12.69; W56 7.31 2.56 12.76; W57 9.09 5.13 12.66; W61 4.60 -5.22 12.66; W62 3.61 -2.59 12.63; W63 2.74 -0.06 12.64; W64 1.81 2.57 12.75; Ru65 5.58 1.44 15.07; C66 4.54 1.51 17.01; C67 4.55 2.83 16.45; C68 5.90 3.26 16.37; C69 6.73 2.22 16.89; C70 5.89 1.14 17.28; H71 3.66 0.91 17.20; H72 3.68 3.39 16.12; H73 6.25 4.20 15.96; H74 7.80 2.23 16.92; H75 6.23 0.20 17.68; C76 4.63 -1.50 15.65; C77 5.70 -0.79 14.85; H78 4.78 -1.38 16.73; H79 4.67 -2.59 15.47; H80 3.62 -1.17 15.41; H81 3.29 -4.29 13.71; H82 6.69 -1.03 15.23; C83 3.86 1.34 13.99; O84 2.55 1.21 14.38; C85 7.56 1.25 14.31; O86 8.34 0.36 14.79"}}, {"sort": "scission of its Ru–CO bond", "equation": "RuCpEt(CO)₂ → Ru(C₅H₅)Et(CO)* + CO*", "outcome": "DFT joined no sound path from the reactants to the product. A proposed top converged to a saddle, which wasn't followed down.", "doubts": ["Some of these results are doubtful; see the notes after them."], "values": [{"quantity": "barrier, from the bound molecule to the highest saddle", "eV": {"r²SCAN+rVV10": 0.25, "optB88-vdW": 0.17, "rev-vdW-DF2": 0.21, "RPBE": 0.06}, "agreement": "The slab's 3 methods with dispersion span 0.08 eV, or 32% of r²SCAN+rVV10's value."}, {"quantity": "energy of the highest saddle, from the reactants apart", "eV": {"r²SCAN+rVV10": -4.26, "optB88-vdW": -3.46, "rev-vdW-DF2": -3.69, "RPBE": -1.28}, "agreement": "The slab's 3 methods with dispersion agree on the sign, and span 0.80 eV, or 19% of r²SCAN+rVV10's value. RPBE, without dispersion, has the same sign as r²SCAN+rVV10."}, {"quantity": "reaction energy with all the products on the surface, from the reactants apart", "eV": {"r²SCAN+rVV10": -5.11, "optB88-vdW": -4.16, "rev-vdW-DF2": -4.41, "RPBE": -1.96}, "agreement": "The slab's 3 methods with dispersion agree on the sign, and span 0.95 eV, or 19% of r²SCAN+rVV10's value. RPBE, without dispersion, has the same sign as r²SCAN+rVV10."}], "states": [{"state": "the saddle", "lengths_Å": {"Ru65–C85": 3.25, "C85–W56": 2.11}, "imaginary_wavenumber_per_cm": 195, "bonded_neighbours_Å": {"W56": "C85 2.11, 10 W at 2.76 to 3.27, Ru65 2.94", "Ru65": "C83 1.99, C77 2.11, C66 2.23, C67 2.24, C70 2.27, C68 2.31, C69 2.34, W51 2.71, W52 2.73, W56 2.94", "C85": "O86 1.21, W56 2.11, W60 2.30, W55 2.32"}, "bader_charges_e": {"W56": 0.37, "Ru65": 0.45, "C85": 0.25}, "work_function_eV": 4.14, "dipole_e_Å": 0.58}, {"state": "the surface after the step", "is": "a minimum", "energy_eV": -5.11, "lengths_Å": {"Ru65–C83": 5.45, "Ru65–W52": 2.88, "C83–W52": 4.21}, "bonded_neighbours_Å": {"W52": "H82 1.91, C77 2.49, C85 2.67, 10 W at 2.71 to 3.22, Ru65 2.88", "Ru65": "C85 2.00, C77 2.15, C69 2.23, C68 2.25, C70 2.26, C66 2.29, C67 2.32, W49 2.66, W64 2.80, W52 2.88, W61 3.20", "C83": "O84 1.26, W62 1.98, W51 2.22, W50 2.64"}, "bader_charges_e": {"W52": 0.29, "Ru65": 0.32, "C83": 0.01, "sum over the atoms from the gas": -2.36}, "work_function_eV": 3.97, "dipole_e_Å": 0.7, "other_bonds_since_the_reactants": "W49–Ru65, W49–C85, W50–C83, W51–C83, W51–O84, W52–C77, W52–H82, W52–C85 and 5 more formed"}], "notes_on_the_results": {"doubts": ["Its saddle is DFT's version of a proposed path's top, and wasn't joined to the reactants and the product, so a higher one may lie on the way."]}}, {"sort": "scission of its Ru–Et bond", "equation": "RuCpEt(CO)₂ → Ru(C₅H₅)(CO)₂* + Et*", "reacting_bonds": {"where_the_path's_search_began": "with only the ligand brought to a W atom bonded to ten W", "bonds_to_break": ["Ru65–C77"], "pairs_that_the_search_drew_together": ["C77–W61"]}, "outcome": "One saddle was found on the path. The product has a lower form, which a learned potential found and DFT relaxed, and the way to it wasn't calculated. The reaction energy is that form's.", "values": [{"quantity": "barrier, from the bound molecule to the highest saddle", "eV": {"r²SCAN+rVV10": 0.52, "optB88-vdW": 0.5, "rev-vdW-DF2": 0.51, "RPBE": 0.55}, "agreement": "The slab's 3 methods with dispersion span 0.02 eV, or 4% of r²SCAN+rVV10's value."}, {"quantity": "energy of the highest saddle, from the reactants apart", "eV": {"r²SCAN+rVV10": -3.99, "optB88-vdW": -3.14, "rev-vdW-DF2": -3.38, "RPBE": -0.79}, "agreement": "The slab's 3 methods with dispersion agree on the sign, and span 0.85 eV, or 21% of r²SCAN+rVV10's value. RPBE, without dispersion, has the same sign as r²SCAN+rVV10."}, {"quantity": "reaction energy with all the products on the surface, from the reactants apart", "eV": {"r²SCAN+rVV10": -5.75, "optB88-vdW": -4.68, "rev-vdW-DF2": -5.03, "RPBE": -2.52}, "agreement": "The slab's 3 methods with dispersion agree on the sign, and span 1.07 eV, or 19% of r²SCAN+rVV10's value. RPBE, without dispersion, has the same sign as r²SCAN+rVV10."}], "notes": ["In the potential, 2 of the 32 paths that were found reached the product with no saddle."], "states": [{"state": "the saddle", "is": "a saddle", "energy_eV": -3.99, "lengths_Å": {"Ru65–C77": 2.39, "C77–W61": 3.03}, "imaginary_wavenumber_per_cm": 212, "bonded_neighbours_Å": {"W61": "10 W at 2.66 to 3.21", "Ru65": "8 C at 2.07 to 2.39, W49 2.71, W53 2.89, W54 3.09", "C77": "H81 1.10, H82 1.12, C76 1.52, W49 2.38, Ru65 2.39"}, "bader_charges_e": {"W61": -0.01, "Ru65": 0.59, "C77": -0.38, "sum over the atoms from the gas": -2.42}, "work_function_eV": 3.72, "dipole_e_Å": 0.85, "other_bonds_since_the_reactants": "W49–Ru65, W49–C77, W49–C85, W50–C83, W50–O84, W52–C85, W52–O86, W53–Ru65 and 5 more formed"}, {"state": "the settled product", "bonded_neighbours_Å": {"W61": "H82 2.10, C77 2.42, 10 W at 2.68 to 3.17", "Ru65": "C83 1.93, C85 2.01, C68 2.24, C66 2.25, C67 2.25, C69 2.27, C70 2.27, W53 2.76, W49 2.78, W54 2.91", "C77": "H81 1.13, H82 1.14, C76 1.52, W64 2.30, W60 2.40, W61 2.42"}, "bader_charges_e": {"W61": 0.13, "Ru65": 0.47, "C77": -0.51}, "work_function_eV": 3.75, "dipole_e_Å": 0.83}]}], "rates": {"about": "Rates are by transition-state theory, from each named method's energies on r²SCAN+rVV10's structures, with a value for each temperature. The spread is the range of the methods' logarithms. rev-vdW-DF2 and optB88-vdW are close kin, so their agreement shows little. Gases are ideal, with their translation, rigid rotation, symmetry number and spin. Calculated vibrations are r²SCAN+rVV10's harmonic ones, of the whole molecule and of the surface's light atoms that it engages. A small imaginary one counts as real, and any under 50 cm⁻¹ is raised to that. Estimated vibrations come from a rule of ours, which turns a gas's rigid motions into soft vibrations and is fitted to calculated ones, so their prefactors are only typical ones. On 919 calculated states, most of them outside that fit, it misses the free energy's thermal part by 12% on average (about 13-fold in a rate at 280 °C), and by far more with bulky ligands, so it's shifted to match a like calculated state where there is one. Every site is taken to cover 0.2 nm², to match the calculated one, to ignore its neighbours and to trap each molecule that strikes it while it's empty. Desorption follows from that by detailed balance. “At once” marks a constant over kT/h, about 10¹³ s⁻¹, where this theory fails and no spread is given. A reaction's rate is how fast an unreacted site is converted for good, if that were its only reaction. A product can fall back until its by-product leaves, or until a further step uses it up, which is assumed to take a second. Only the time that a site spends unreacted is counted, so a rate can exceed that step's. An H atom that splits off an arriving molecule on a metal is assumed not to return. The rate includes the wait for a molecule, so it can't exceed the collisions, and methods that all reach that limit may still differ on the barrier. Tunnelling, other conformers and a weakly bound molecule's free gliding are left out, so the spread isn't the whole error. These are single steps on an ideal face, and not rates of growth.", "celsius": [150, 250, 350, 450], "gas_pressure_Pa": 10, "log10_collisions_with_a_site_per_second": [4.2, 4.2, 4.1, 4.1], "the_whole_molecule": {"vibrations": "calculated", "entropy_of_adsorption_J_per_mol_K_at_250_C_and_1_bar": -249, "desorption": {"log10_prefactor_per_second_at_250_C": 20.9, "arrhenius_activation_energy_eV_at_250_C": {"r²SCAN+rVV10": 4.55, "rev-vdW-DF2": 3.94, "optB88-vdW": 3.68}, "log10_rate_constant_per_second": {"r²SCAN+rVV10": [-33.3, -22.9, -15.9, -10.9], "rev-vdW-DF2": [-26.0, -17.0, -10.9, -6.6], "optB88-vdW": [-22.9, -14.5, -8.8, -4.8], "spread": [10.4, 8.4, 7.1, 6.1]}}, "log10_share_of_sites_taken_if_it_did_not_react": {"r²SCAN+rVV10": [0.0, 0.0, 0.0, 0.0], "rev-vdW-DF2": [0.0, 0.0, 0.0, 0.0], "optB88-vdW": [0.0, 0.0, 0.0, 0.0], "spread": [0.0, 0.0, 0.0, 0.0]}}, "reactions": [{"equation": "RuCpEt(CO)₂ → C₉H₉O₂Ru* + H*, by C–H scission", "vibrations": "calculated", "over_its_transition_state_from_the_bound_molecule": {"log10_prefactor_per_second_at_250_C": 13.1, "arrhenius_activation_energy_eV_at_250_C": {"r²SCAN+rVV10": 0.1, "rev-vdW-DF2": 0.1, "optB88-vdW": 0.13}, "log10_rate_constant_per_second": {"r²SCAN+rVV10": [12.0, 12.2, 12.3, 12.5], "rev-vdW-DF2": [12.0, 12.2, 12.3, 12.5], "optB88-vdW": [11.5, 11.8, 12.0, 12.2], "spread": [0.5, 0.4, 0.3, 0.3]}}, "log10_reverse_rate_constant_per_second": {"r²SCAN+rVV10": [2.2, 4.3, 5.7, 6.8], "rev-vdW-DF2": [2.9, 4.9, 6.2, 7.2], "optB88-vdW": [2.6, 4.7, 6.0, 7.0], "spread": [0.7, 0.6, 0.5, 0.4]}, "log10_chance_that_a_colliding_molecule_reacts_before_it_leaves": {"r²SCAN+rVV10": [0.0, 0.0, 0.0, 0.0], "rev-vdW-DF2": [0.0, 0.0, 0.0, 0.0], "optB88-vdW": [0.0, 0.0, 0.0, 0.0], "spread": [0.0, 0.0, 0.0, 0.0]}, "log10_rate_per_site_per_second_if_it_were_the_only_reaction": {"r²SCAN+rVV10": [4.2, 4.2, 4.1, 4.1], "rev-vdW-DF2": [4.2, 4.2, 4.1, 4.1], "optB88-vdW": [4.2, 4.2, 4.1, 4.1], "spread": [0.0, 0.0, 0.0, 0.0]}}, {"equation": "RuCpEt(CO)₂ → Ru(C₅H₅)Et(CO)* + CO*", "vibrations": "calculated and estimated", "over_its_transition_state_from_the_bound_molecule": {"log10_prefactor_per_second_at_250_C": 14.1, "log10_rate_constant_per_second": {"r²SCAN+rVV10": [11.4, 11.9, 12.2, 12.5], "rev-vdW-DF2": [11.9, 12.3, 12.6, 12.8], "optB88-vdW": [12.2, 12.6, 12.8, 13.0], "spread": [0.8, 0.7, 0.6, 0.5]}}, "log10_rate_per_site_per_second_if_it_were_the_only_reaction": {"r²SCAN+rVV10": [4.2, 4.2, 4.1, 3.9], "rev-vdW-DF2": [4.2, 4.1, 4.0, 3.6], "optB88-vdW": [4.2, 4.1, 4.0, 3.7], "spread": [0.0, 0.1, 0.1, 0.3]}}, {"equation": "RuCpEt(CO)₂ → Ru(C₅H₅)(CO)₂* + Et*", "vibrations": "calculated and estimated", "over_its_transition_state_from_the_bound_molecule": {"log10_prefactor_per_second_at_250_C": 13.1, "log10_rate_constant_per_second": {"r²SCAN+rVV10": [7.1, 8.2, 9.0, 9.6], "rev-vdW-DF2": [7.2, 8.3, 9.1, 9.7], "optB88-vdW": [7.4, 8.5, 9.2, 9.8], "spread": [0.3, 0.3, 0.2, 0.2]}}, "log10_rate_per_site_per_second_if_it_were_the_only_reaction": {"r²SCAN+rVV10": [4.2, 4.2, 4.1, 4.1], "rev-vdW-DF2": [4.2, 4.2, 4.1, 4.1], "optB88-vdW": [4.2, 4.2, 4.1, 4.1], "spread": [0.0, 0.0, 0.0, 0.0]}}]}, "run_times": ["placing of the adsorbate's starts, by geometry alone: 4 s on 4 vCPUs (Intel Xeon).", "relaxations with a learned potential, and not DFT, 2 runs (86 atoms): 2 to 30 s each on one shared H100.", "anneals by molecular dynamics, and relaxations with a learned potential, and not DFT, 4 runs (86 atoms): 28 to 82 s each on one shared H100.", "search for poses with the learned potential PET-MAD-S 1.6.0 and D3 (86 atoms): 874 s on 16 vCPUs (AMD EPYC).", "r²SCAN+rVV10 relaxation, with the learned potential PET-MAD choosing the steps, 11 runs (64 to 86 atoms): 108 to 671 s each on 16 vCPUs (AMD EPYC, Intel Xeon).", "r²SCAN+rVV10 single point, with a search for lower electronic states, 14 runs (64 to 86 atoms): 536 to 1,487 s each on 16 vCPUs (AMD EPYC, Intel Xeon).", "r²SCAN+rVV10 relaxation of a molecule in the DFT code, with the learned potential PET-MAD choosing the steps (22 atoms): 73 s on 8 vCPUs (AMD EPYC).", "r²SCAN+rVV10 single point of a molecule in the DFT code, with a search for lower electronic states (22 atoms): 77 s on 8 vCPUs (AMD EPYC).", "search for the step's paths with the learned potential PET-MAD and D3(BJ), 3 runs (86 atoms): 1,491 to 1,930 s each on 32 vCPUs (AMD EPYC).", "r²SCAN+rVV10 search for saddles and their ends in the DFT code, with the learned potential PET-MAD choosing the steps, 3 runs (86 atoms): 1,908 to 18,967 s each on 32 vCPUs (AMD EPYC, Intel Xeon).", "rev-vdW-DF2 single point, with a search for lower electronic states, 6 runs (64 to 86 atoms): 257 to 1,262 s each on 16 vCPUs (AMD EPYC, Intel Xeon).", "optB88-vdW single point, with a search for lower electronic states, 6 runs (64 to 86 atoms): 366 to 1,269 s each on 16 vCPUs (AMD EPYC, Intel Xeon).", "RPBE single point, with a search for lower electronic states, 6 runs (64 to 86 atoms): 257 to 633 s each on 16 vCPUs (AMD EPYC).", "rev-vdW-DF2 single point of a molecule in the DFT code, with a search for lower electronic states (22 atoms): 69 s on 8 vCPUs (AMD EPYC).", "optB88-vdW single point of a molecule in the DFT code, with a search for lower electronic states (22 atoms): 156 s on 8 vCPUs (Intel Xeon).", "RPBE single point of a molecule in the DFT code, with a search for lower electronic states (22 atoms): 42 s on 8 vCPUs (AMD EPYC).", "rev-vdW-DF2 single points on 3 structures in the DFT code, with a search for lower electronic states, 2 runs (86 atoms): 1,269 to 2,503 s each on 16 vCPUs (AMD EPYC, Intel Xeon).", "optB88-vdW single points on 3 structures in the DFT code, with a search for lower electronic states, 2 runs (86 atoms): 1,088 to 1,091 s each on 16 vCPUs (AMD EPYC).", "RPBE single points on 3 structures in the DFT code, with a search for lower electronic states, 2 runs (86 atoms): 1,061 to 2,696 s each on 16 vCPUs (AMD EPYC, Intel Xeon).", "search for the lowest product with the learned potential PET-MAD and D3(BJ) (86 atoms): 277 s on 16 vCPUs (Intel Xeon).", "r²SCAN+rVV10 search near a path's top in the DFT code, with the learned potential PET-MAD choosing the steps, 2 runs (86 atoms): 1,185 to 1,289 s each on 16 vCPUs (AMD EPYC, Intel Xeon).", "r²SCAN+rVV10 force constants by finite differences in the DFT code, 21 runs (64 to 86 atoms): 324 to 6,924 s each on 16 vCPUs (AMD EPYC, Intel Xeon).", "r²SCAN+rVV10 force constants by finite differences in the DFT code (22 atoms): 1,392 s on 8 vCPUs (Intel Xeon)."]}